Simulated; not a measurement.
{"material": "amorphous Nd₀.₉La₀.₁O₁.₅ on 4H-SiC", "family": "amorphous insulators on GaN and silicon carbide", "design": {"channel": "4H-SiC", "host": "Nd", "guest": "La", "share": 0.1, "nitrogen": 0}, "what": "one cell of amorphous Nd₀.₉La₀.₁O₁.₅", "formula": "La4Nd34O57", "method": "Quenched from the melt with the learned potential PET-MAD, which also gave the vibrations, and relaxed with its cell in r²SCAN (our DFT code). The gap with vibrations is from one snapshot, so its difference from the gap at rest is noisy. A gap is at Γ. It passes over one filled level for every 20 anions, and up to as many empty ones that are spread over fewer than ten atoms. The optical permittivity is from r²SCAN in VASP.", "check_against_measurements": {"summary": "Barriers for holes were compared with 18 photoemission values from three groups, mostly of simple oxides on GaN. A change of insulator within one group's values was 0.63 eV off, against 1.03 eV for predicting no change, but among the metal oxides alone it was hardly better than predicting no change. Barriers for electrons failed the same check (1.6 eV off, no better than no change), and oxynitrides, the interface's own dipole and the other properties are unchecked.", "properties": {"barrier for holes": {"bar": "missed, with an error in a change of 0.63 eV, where 0.5 was allowed and predicting no change gives 1.03", "least_change_taken_as_resolved": "0.65 eV"}}, "failed": {"barrier for electrons": "an error in a change of 1.63 eV, against a bar of 0.50 and 1.60 for predicting no change"}}, "known_limit": "Against 12 measured cases on GaN and SiC, ten of this method's conduction edges were within about 0.8 eV, as often high as low. MgO's was about 3 eV too low, and that of an oxide of Al and Ti 1.5 eV too high. So a change in the barrier for electrons between insulators was no better than predicting none. Where our DFT code holds a lanthanide's 4f shell in the core, it uses pslibrary's PAW files with an added f projector. That projector was set by agreement with VASP, so a repeat in VASP isn't wholly independent.", "caveats": ["The learned potential treated Nd as La. DFT has Nd with its 4f shell in the core, so the edges leave out any 4f levels.", "By our own rule, a cell is partly crystallised if its cations' strongest Bragg peak is over half a perfect crystal's. Glassy ones have 0.15 to 0.4 of it, and some lie between.", "The hybrid's gaps of these glasses can miss those of real films by about 2 eV either way. Silica's is 9.9 eV against a measured 8.9 (Afanas'ev and Stesmans, 2000), and MgO's barriers on GaN are 2.3 eV for holes and 0.1 for electrons, against a measured 1.2 and 2.8 (Supardan and colleagues, 2019)."], "quench_ps": 14.1, "partly_crystallised": true, "density_g_cm3": 6.364, "optical_permittivity_zz": 4.008, "gap_ev": {"r2scan": 3.74, "hse06": 4.674, "dielectric_dependent_pbe0": 5.4, "dielectric_dependent_pbe0_with_vibrations": 5.092}, "cations": {"La": {"anions_around": 6.75, "median_bond_angstrom": 2.482}, "Nd": {"anions_around": 5.794, "median_bond_angstrom": 2.38}}, "largest_force_left_ev_angstrom": 0.031, "structure_from_learned_potential": {"lattice_angstrom": [[12.153, 0.0, 0.0], [0.0, 12.153, 0.0], [0.0, 0.0, 12.153]], "sites_fractional": [["O", 0.6649, 0.7037, 0.3968], ["Nd", 0.3942, 0.124, 0.8415], ["Nd", 0.9419, 0.5287, 0.9665], ["O", 0.2642, 0.3663, 0.2534], ["Nd", 0.792, 0.7128, 0.2484], ["Nd", 0.8339, 0.2503, 0.8921], ["O", 0.7634, 0.1466, 0.0452], ["O", 0.5381, 0.0366, 0.9307], ["O", 0.7788, 0.2131, 0.5261], ["O", 0.8263, 0.6629, 0.9043], ["Nd", 0.8053, 0.957, 0.0811], ["O", 0.9284, 0.2677, 0.7117], ["Nd", 0.5613, 0.1338, 0.0995], ["O", 0.738, 0.4289, 0.6411], ["Nd", 0.7022, 0.5668, 0.7765], ["Nd", 0.6266, 0.2705, 0.6541], ["Nd", 0.2682, 0.9921, 0.19], ["O", 0.3597, 0.1356, 0.0822], ["Nd", 0.9415, 0.2057, 0.1572], ["O", 0.898, 0.7744, 0.4041], ["Nd", 0.3514, 0.3273, 0.5926], ["La", 0.4456, 0.3043, 0.3155], ["O", 0.1387, 0.3213, 0.5493], ["O", 0.3265, 0.1855, 0.4472], ["O", 0.6037, 0.9444, 0.4402], ["O", 0.9504, 0.6108, 0.1495], ["O", 0.7358, 0.1449, 0.7615], ["O", 0.1826, 0.6145, 0.2778], ["Nd", 0.919, 0.7991, 0.8159], ["O", 0.5049, 0.0852, 0.6736], ["Nd", 0.983, 0.6826, 0.5366], ["O", 0.4935, 0.4905, 0.2753], ["O", 0.2627, 0.9694, 0.8171], ["O", 0.8477, 0.061, 0.2485], ["O", 0.812, 0.9216, 0.709], ["O", 0.2317, 0.2099, 0.8887], ["O", 0.7743, 0.4273, 0.9012], ["O", 0.591, 0.8199, 0.681], ["Nd", 0.4148, 0.4764, 0.8516], ["Nd", 0.8908, 0.3669, 0.5581], ["Nd", 0.4345, 0.7294, 0.6461], ["La", 0.7309, 0.8252, 0.5402], ["O", 0.9707, 0.5161, 0.4553], ["O", 0.1434, 0.8688, 0.2906], ["O", 0.7382, 0.5257, 0.2387], ["Nd", 0.4375, 0.0276, 0.4899], ["O", 0.5716, 0.5381, 0.9347], ["Nd", 0.3462, 0.5516, 0.1774], ["Nd", 0.2712, 0.7634, 0.3913], ["O", 0.309, 0.4489, 0.0147], ["O", 0.9808, 0.2949, 0.3302], ["O", 0.3724, 0.7375, 0.2075], ["O", 0.033, 0.4673, 0.8066], ["O", 0.3766, 0.9319, 0.3352], ["O", 0.0165, 0.2218, 0.9721], ["Nd", 0.663, 0.4483, 0.0765], ["Nd", 0.9122, 0.4681, 0.268], ["O", 0.0701, 0.0436, 0.4955], ["O", 0.8756, 0.3773, 0.1025], ["O", 0.0944, 0.7922, 0.7197], ["La", 0.1384, 0.1949, 0.4002], ["O", 0.5268, 0.5636, 0.6654], ["O", 0.5329, 0.3229, 0.4939], ["O", 0.1287, 0.1322, 0.2012], ["Nd", 0.2369, 0.2818, 0.074], ["Nd", 0.7129, 0.0993, 0.3848], ["Nd", 0.6363, 0.9809, 0.777], ["O", 0.9263, 0.8473, 0.1788], ["Nd", 0.1671, 0.9533, 0.6441], ["O", 0.4428, 0.698, 0.4542], ["O", 0.9317, 0.9512, 0.9389], ["O", 0.2583, 0.4305, 0.7296], ["Nd", 0.9713, 0.9455, 0.3483], ["O", 0.8416, 0.6858, 0.6582], ["Nd", 0.0974, 0.0513, 0.9283], ["O", 0.5461, 0.1355, 0.2938], ["Nd", 0.1581, 0.5882, 0.7348], ["O", 0.5428, 0.3125, 0.1169], ["O", 0.092, 0.6868, 0.9397], ["O", 0.1835, 0.9004, 0.0466], ["O", 0.3533, 0.4588, 0.4668], ["Nd", 0.2407, 0.7987, 0.899], ["Nd", 0.0848, 0.7445, 0.145], ["Nd", 0.5288, 0.8124, 0.2988], ["Nd", 0.1747, 0.4791, 0.4152], ["O", 0.6762, 0.8486, 0.1749], ["La", 0.8915, 0.0829, 0.6392], ["O", 0.3232, 0.8845, 0.562], ["O", 0.463, 0.3024, 0.7663], ["O", 0.8317, 0.9836, 0.4807], ["O", 0.1735, 0.6375, 0.5352], ["Nd", 0.5503, 0.5377, 0.4539], ["O", 0.3268, 0.6585, 0.8024], ["Nd", 0.1097, 0.2949, 0.7619], ["O", 0.0628, 0.0808, 0.7452]]}, "structure_after_r2scan": {"lattice_angstrom": [[12.376, -0.564, 0.137], [-0.564, 12.237, 0.321], [0.137, 0.321, 11.011]], "sites_fractional": [["O", 0.6565, 0.7025, 0.3825], ["Nd", 0.398, 0.1252, 0.8349], ["Nd", 0.9238, 0.5274, 0.963], ["O", 0.2698, 0.346, 0.2559], ["Nd", 0.7908, 0.6898, 0.2322], ["Nd", 0.7931, 0.2567, 0.931], ["O", 0.7155, 0.1217, 0.0778], ["O", 0.4957, 0.9709, 0.9488], ["O", 0.7874, 0.2201, 0.5358], ["O", 0.8105, 0.6582, 0.9282], ["Nd", 0.8076, 0.955, 0.0745], ["O", 0.9317, 0.2546, 0.7826], ["Nd", 0.5296, 0.1035, 0.1327], ["O", 0.7512, 0.4265, 0.6719], ["Nd", 0.6945, 0.5662, 0.7882], ["Nd", 0.6307, 0.274, 0.6486], ["Nd", 0.2481, 0.993, 0.2105], ["O", 0.3436, 0.1045, 0.0453], ["Nd", 0.9907, 0.1985, 0.1455], ["O", 0.8835, 0.7618, 0.4108], ["Nd", 0.3524, 0.3218, 0.6178], ["La", 0.4474, 0.3057, 0.3324], ["O", 0.1089, 0.3194, 0.5766], ["O", 0.3383, 0.1803, 0.472], ["O", 0.6324, 0.9477, 0.3868], ["O", 0.9481, 0.5905, 0.1598], ["O", 0.7134, 0.146, 0.7908], ["O", 0.1819, 0.5958, 0.2903], ["Nd", 0.9095, 0.8, 0.8275], ["O", 0.5132, 0.1037, 0.6659], ["Nd", 0.9631, 0.6642, 0.5525], ["O", 0.493, 0.4998, 0.2492], ["O", 0.2779, 0.9685, 0.8023], ["O", 0.8814, 0.0502, 0.231], ["O", 0.7759, 0.9116, 0.7475], ["O", 0.2532, 0.2114, 0.7846], ["O", 0.7416, 0.4256, 0.9364], ["O", 0.5551, 0.8789, 0.6272], ["Nd", 0.41, 0.5061, 0.8369], ["Nd", 0.9057, 0.3624, 0.6044], ["Nd", 0.4227, 0.7467, 0.6304], ["La", 0.7269, 0.8274, 0.5353], ["O", 0.9704, 0.4998, 0.4614], ["O", 0.1338, 0.8449, 0.2944], ["O", 0.7375, 0.4944, 0.2433], ["Nd", 0.4727, 0.0225, 0.4764], ["O", 0.556, 0.5554, 0.944], ["Nd", 0.3267, 0.5395, 0.1831], ["Nd", 0.2672, 0.7504, 0.3734], ["O", 0.2937, 0.4579, 0.0017], ["O", 0.9839, 0.2716, 0.327], ["O", 0.3592, 0.7442, 0.1593], ["O", 0.0135, 0.4976, 0.7644], ["O", 0.4243, 0.9682, 0.2659], ["O", 0.1094, 0.223, 0.9767], ["Nd", 0.6116, 0.4479, 0.0949], ["Nd", 0.9043, 0.4362, 0.2744], ["O", 0.1188, 0.0206, 0.4427], ["O", 0.9148, 0.3534, 0.0791], ["O", 0.052, 0.7877, 0.686], ["La", 0.151, 0.2064, 0.4107], ["O", 0.5309, 0.5993, 0.665], ["O", 0.5311, 0.3591, 0.51], ["O", 0.1542, 0.1415, 0.2066], ["Nd", 0.275, 0.2729, 0.0725], ["Nd", 0.752, 0.1083, 0.3706], ["Nd", 0.6138, 0.9816, 0.785], ["O", 0.9265, 0.8325, 0.1614], ["Nd", 0.1748, 0.9375, 0.6206], ["O", 0.4356, 0.7007, 0.4279], ["O", 0.9393, 0.9814, 0.9242], ["O", 0.2522, 0.4702, 0.7116], ["Nd", 0.9738, 0.9282, 0.3473], ["O", 0.8178, 0.6957, 0.6693], ["Nd", 0.1265, 0.0459, 0.903], ["O", 0.5709, 0.1598, 0.3338], ["Nd", 0.1571, 0.6361, 0.7681], ["O", 0.4913, 0.2852, 0.1144], ["O", 0.0562, 0.6846, 0.9322], ["O", 0.1866, 0.9011, 0.0423], ["O", 0.3489, 0.457, 0.4609], ["Nd", 0.3449, 0.8428, 0.9628], ["Nd", 0.0766, 0.7378, 0.1331], ["Nd", 0.5383, 0.8114, 0.2681], ["Nd", 0.1739, 0.4912, 0.4817], ["O", 0.6836, 0.8143, 0.138], ["La", 0.8851, 0.0766, 0.6892], ["O", 0.3297, 0.8835, 0.5218], ["O", 0.4721, 0.326, 0.777], ["O", 0.8475, 0.9895, 0.4944], ["O", 0.1762, 0.6637, 0.5512], ["Nd", 0.537, 0.5496, 0.4525], ["O", 0.3361, 0.7003, 0.8236], ["Nd", 0.1143, 0.3296, 0.7919], ["O", 0.0636, 0.0486, 0.7112]]}, "run_times": ["r²SCAN and HSE06 on the channel's crystal in our DFT code (8 atoms): 8 s on 16 vCPUs (Intel Xeon).", "melt, quench and vibrations of the glass with PET-MAD, 6 runs (95 atoms): 1,257 to 1,837 s each on 4 vCPUs (AMD EPYC).", "r²SCAN relaxation of the glass in our DFT code, 6 runs (95 atoms): 198 to 1,116 s each on 16 vCPUs (Intel Xeon).", "levels of the glass in our DFT code, once with HSE06 and twice with dielectric-dependent PBE0, 6 runs (95 atoms): 333 to 996 s each on 16 vCPUs (AMD EPYC, Intel Xeon).", "melt and quench of the insulator on the channel with PET-MAD, 10 runs (265 atoms): 1,030 to 1,501 s each on 16 vCPUs (AMD EPYC).", "r²SCAN relaxation of the stack in our DFT code, 10 runs (361 atoms): 321 to 881 s each on 16 vCPUs (Intel Xeon)."]}